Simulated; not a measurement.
{"formula": "Sr2SnSi", "space_group": "Amm2", "property": "relaxed structure and formation energy", "method": {"name": "r²SCAN", "program": "dft", "known_error": "On alloys and other crystals with few anions or none in our tests, it missed measured formation enthalpies by 0.05 eV per atom and volumes by 1.5% on average. Its competing phases and elements may have used any of our builds. Put on one zero, their energies agreed within 0.13 meV per atom in nine of ten, but about one magnetic run in fifty ended in another state."}, "notes": ["A learned potential took the relaxation's first steps, and DFT finished it. No distortion of lower symmetry was looked for, except any that an order of spins or orbitals brings, so the crystal may be unstable against one.", "The values with spin–orbit coupling rest on a further run, with no atom moved. All the others leave it out.", "The hull is built from a list of measured and predicted phases of these elements, in the same method. Most of those were relaxed by a learned potential and then loosely by DFT, which in a few left the potential's cell as it was.", "The states at the Fermi level are averaged over about 0.1 eV.", "A label such as Sr1 counts that element's sites, in the structure's order.", "The formation energy is relative to fcc Sr (ferromagnetic in r²SCAN, unlike the real metal; the moments lower that metal by about 8 meV per Sr atom), grey Sn and diamond Si.", "Our list of phases has no other structure of this formula, so none was compared.", "r²SCAN puts grey tin, the reference for Sn, about 0.1 eV per atom too far below white tin, the metal (against the real difference in Mehl et al., arXiv:2010.07168). So a metal's formation energy can be about 0.1 eV too high for each Sn atom, as our fit to measured intermetallics also finds, with a wide scatter. That changes its energy above the hull only where elemental Sn is a competing phase."], "values": {"formation_energy_eV_per_atom": -0.63, "energy_above_hull_meV_per_atom": 41, "cohesive_energy_eV_per_atom": 3.51, "band_gap_eV": 0.0, "states_at_fermi_level_per_eV_per_atom": 0.32, "unenhanced_sommerfeld_coefficient_mJ_per_K2_per_mol_of_atoms": 0.76, "density_g_per_cm3": 4.26, "volume_Å3_per_atom": 31.37, "magnetic_order": "none", "formation_energy_with_spin_orbit_eV_per_atom": -0.631, "band_gap_with_spin_orbit_eV": 0.0, "states_at_fermi_level_with_spin_orbit_per_eV_per_atom": 0.32, "dimensions_of_bonding": 3, "is_polar": true, "nearest_neighbours_Å": {"Sn–Si": 2.74, "Sr–Si": 3.34}, "neighbours": {"Sr1": "4 Si at 3.37 Å, 3 Sn (1 at 3.45 and 2 at 3.46 Å) and 8 Sr (2 at 3.88, 4 at 4.21 and 2 at 4.31 Å)", "Sr2": "3 Si (1 at 3.34 and 2 at 3.54 Å), 4 Sn at 3.39 Å and 8 Sr (2 at 3.88, 4 at 4.21 and 2 at 4.31 Å)", "Sn": "2 Si at 2.74 Å (104° apart) and 7 Sr (4 at 3.39, 1 at 3.45 and 2 at 3.46 Å)", "Si": "2 Sn at 2.74 Å (104° apart) and 7 Sr (1 at 3.34, 4 at 3.37 and 2 at 3.54 Å)"}, "lowest_mixture_of_other_formulas": [{"formula": "SrSi", "space_group": "Cmcm", "share_of_atoms": 0.5, "formation_energy_eV_per_atom": -0.547, "structure_is_from": "the Materials Project"}, {"formula": "SrSn", "space_group": "Cmcm", "share_of_atoms": 0.5, "formation_energy_eV_per_atom": -0.795, "structure_is_from": "the Materials Project"}], "energy_above_that_mixture_meV_per_atom": 41}, "structure": {"cell": {"a": 4.305, "b": 4.979, "c": 11.707}, "sites": [["Sr", "2a", 0, 0, 0], ["Sr", "2b", 0.5, 0, 0.2753], ["Sn", "2a", 0, 0, 0.705], ["Si", "2b", 0.5, 0, 0.5605]], "relaxed_in": "r²SCAN", "before_relaxation": {"source": "a calculated one from the Open Quantum Materials Database", "space_group": "Amm2", "cell": {"a": 4.301, "b": 4.961, "c": 11.769}, "sites": [["Sr", "2a", 0, 0, 0], ["Sr", "2b", 0.5, 0, 0.2775], ["Sn", "2a", 0, 0, 0.7062], ["Si", "2b", 0.5, 0, 0.5609]]}}, "notes_on_the_results": {"notes": ["No moments survive from a start with parallel spins."]}, "run_times": {"relaxation_and_ground_state": ["The learned potential PET-MAD, first guess at the structure, which DFT may not use (4 atoms): 8 s on 4 vCPUs (Intel Xeon).", "r²SCAN single point, 3 runs (4 atoms): from 8 s (240 k-points, light settings) to 13 s (240 k-points, spin-polarised, light settings) on 4 vCPUs (AMD EPYC), summing to 31 s.", "r²SCAN relaxation (4 atoms, 336 k-points, 6 steps): 20 s on 4 vCPUs (AMD EPYC).", "r²SCAN relaxation (4 atoms, 1,760 k-points, 6 steps): 24 s on 16 vCPUs (AMD EPYC).", "r²SCAN single point with band energies (4 atoms, 420 k-points, bands at 304 k-points): 22 s on 4 vCPUs (AMD EPYC).", "r²SCAN single point with density of states (4 atoms, 1,296 k-points): 39 s on 4 vCPUs (AMD EPYC).", "r²SCAN+SOC single point with density of states (4 atoms, 1,296 k-points): 27 s on 16 vCPUs (AMD EPYC).", "Together these used 22 vCPU-minutes."]}}